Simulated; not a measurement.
{"formula": "Tl6I5Cl", "space_group": "C2/m", "property": "electric field gradients and quadrupole couplings", "method": {"name": "r²SCAN+rVV10", "program": "dft", "known_error": "In our tests on 74 crystals, 83 quadrupole couplings of various elements lay typically 10% from the measured ones, and within 25% four times in five, though small ones can be far off."}, "notes": ["The gradients are for atoms at rest. Vzz is the tensor's principal value of largest size. A coupling is the size of eQVzz/h, for the isotope's tabulated quadrupole moment Q (Stone, IAEA, INDC(NDS)-0833, 2021). A site's number counts its element's sites in the structure's order.", "Spin–orbit coupling is left out, which can move the gradients at and beside Tl and I. In our tests it moved some heavy elements' by next to nothing, and Bi's in Bi₂Se₃ by over half.", "We haven't compared a gradient at Tl1 and Tl2 with measurement, so the known error doesn't cover it.", "The remaining notes are on the crystal's structure and ground state.", "Without spin–orbit coupling, the gap in r²SCAN+rVV10 of a halide of Tl or Pb is typically about 10% too narrow.", "With spin–orbit coupling a gap in r²SCAN+rVV10 is usually too narrow, so it needn't be nearer the real one than the gap without."], "caution": "Some of these results are doubtful; see the notes after them.", "structure": {"cell": {"a": 8.292, "b": 14.729, "c": 8.393, "beta": 110.39}, "sites": [["Tl", "4i", 0.2755, 0, 0.7506], ["Tl", "8j", 0.2313, 0.343, 0.7338], ["I", "2a", 0, 0, 0], ["I", "4g", 0, 0.3182, 0], ["I", "4h", 0, 0.1593, 0.5], ["Cl", "2d", 0, 0.5, 0.5]], "relaxed_in": "r²SCAN+rVV10", "starting_structure": "a calculated one from the Alexandria database"}, "values": {"sites": {"Tl1": {"Vzz_1e21_V_per_m2": 6.09, "asymmetry": 0.24}, "Tl2": {"Vzz_1e21_V_per_m2": 3.25, "asymmetry": 0.79}, "I1": {"Vzz_1e21_V_per_m2": 4.01, "asymmetry": 0.3, "isotope": "127I", "quadrupole_coupling_size_MHz": 66.7, "highest_NQR_line_MHz": 19.7}, "I2": {"Vzz_1e21_V_per_m2": -3.4, "asymmetry": 0.34, "isotope": "127I", "quadrupole_coupling_size_MHz": 56.5, "highest_NQR_line_MHz": 16.6}, "I3": {"Vzz_1e21_V_per_m2": -3.08, "asymmetry": 0.01, "isotope": "127I", "quadrupole_coupling_size_MHz": 51.3, "highest_NQR_line_MHz": 15.4}, "Cl": {"Vzz_1e21_V_per_m2": -0.43, "asymmetry": 0.99, "isotope": "35Cl", "quadrupole_coupling_size_MHz": 0.848, "highest_NQR_line_MHz": 0.489}}}, "ground_state": {"method": "r²SCAN+rVV10", "program": "dft", "energy_above_hull_meV_per_atom": 29, "magnetic_order": "none"}, "notes_on_the_results": {"notes": ["By Löwdin's projections, Cl's p orbital along the axis of Vzz holds 1.82 electrons, and the two across it 1.81 each on average. These counts move charge from anions to cations, so they compare only between sites with like neighbours, and to about 0.03 electron. In our tests an imbalance of under 0.2 electron followed the gradient poorly.", "Where the asymmetry is near 1, Vzz's sign and axis say little."]}, "run_times": {"this_property": ["r²SCAN+rVV10 single point with electric field gradients (12 atoms, 100 k-points): 9 s on 16 vCPUs (AMD EPYC).", "r²SCAN+rVV10 single point (12 atoms, 100 k-points): 19 s on 16 vCPUs (Intel Xeon).", "Together these used 7.5 vCPU-minutes."]}}